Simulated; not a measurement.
{"formula": "AcRh(AsO4)2", "space_group": "C2/m", "property": "refractive index and optical absorption", "method": {"name": "r²SCAN by independent particles, moved to HSE06's gap, without excitons, local fields, phonons or spin–orbit coupling", "program": "dft", "known_error": "In our tests on 54 crystals with direct gaps over 1.2 eV, it missed the refractive index measured below the gap by 3% on average, while Abbe numbers were about a quarter too high, and absorption near the edge was often only half the measured."}, "notes": ["If this gap lies between the filled and the empty d levels of Rh, excitations within that shell can absorb light far below it.", "The onsets share the error of HSE06's gap. In our tests on 13 compounds of Ru, Rh or Os without moments, to which it gave under 2.3 eV, HSE06's gap was always wider than the measured one, by 0.35 eV on average.", "Coordinates of k are in the reciprocal axes of the conventional cell.", "The remaining notes are on the crystal's structure and ground state.", "In our tests on compounds of Rh, Ir, Pd, Pt or Au with oxygen or a halogen, the gap in r²SCAN was typically 30 to 50% narrower than HSE06's, which may itself be too wide."], "structure": {"cell": {"a": 8.109, "b": 5.495, "c": 7.437, "beta": 94.2}, "sites": [["Rh", "2a", 0, 0, 0], ["Ac", "2c", 0, 0, 0.5], ["As", "4i", 0.3722, 0, 0.2016], ["O", "4i", 0.2474, 0, 0.0142], ["O", "4i", 0.3032, 0, 0.4111], ["O", "8j", 0.0035, 0.2467, 0.7947]], "relaxed_in": "r²SCAN", "starting_structure": "a calculated one from the Alexandria database"}, "values": {"refractive_index_at_long_wavelengths": 1.91, "electronic_permittivity": 3.66, "refractive_index_at_589_nm": 1.95, "refractive_index_at_589_nm_by_polarisation": {"along b": 1.92, "along a": 1.93, "perpendicular to the ab plane": 1.99}, "birefringence_at_long_wavelengths": 0.065, "birefringence_at_589_nm": 0.065, "abbe_number": 37, "onset_of_direct_absorption_at_1_per_μm_eV": 4.32, "onset_above_band_gap_eV": 0.96, "onset_of_direct_absorption_at_10_per_μm_eV": 4.96, "direct_absorption_at_589_nm_per_μm": 0, "efficiency_of_an_ideal_solar_cell_0.5_μm_thick_by_direct_absorption_percent": 0.2}, "ground_state": {"method": "r²SCAN", "program": "dft", "energy_above_hull_meV_per_atom": 42, "magnetic_order": "none"}, "notes_on_the_results": {"notes": ["Every transition is moved up by 1.51 eV, which makes the least direct gap 3.47 eV, as in HSE06. The band gap in HSE06 is 3.36 eV, and without phonons nothing is absorbed between the two.", "The transition across r²SCAN's least direct gap, at the zone-boundary point k = (1, 0, 0), is forbidden or nearly so: its Kane energy 2|p|²/m is under 0.01 eV. The first transition at that point whose mean Kane energy is 1 eV or more lies 3.05 eV higher.", "Direct absorption that is under 1 per μm, but can still matter in a thick piece, begins at the least direct gap of 3.47 eV.", "Some polarisation reaches 1 per μm at 4.22 eV, and at 4.43 eV all of them do, a spread of 0.21 eV. The first polarisation lies at 41° from c and the last at 20° from a, 73° apart. In between, the strongest absorption falls back to 1.3 per μm, at 4.32 eV.", "Up to 10 eV, the mean ε₂, smoothed by 0.1 eV, has peaks of 0.28 at 4.5 eV, 0.67 at 5.0 eV and 5.4 at 6.8 eV."]}, "run_times": {"this_property": ["HSE06 single point with band energies (12 atoms, 63 k-points, bands at 7 k-points): 47 s on 16 vCPUs (Intel Xeon).", "r²SCAN single point with independent-particle optics, 2 runs (12 atoms, 100 k-points): 50 s (1 k-point for the optics, 35 empty bands) and 6.8 min (54 empty bands, k·p interpolation between the k-points) on 4 vCPUs (Intel Xeon).", "Together these used 43 vCPU-minutes."]}}